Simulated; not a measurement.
{"formula": "CoNiP", "space_group": "Pnma", "property": "relaxed structure and formation energy", "method": {"name": "r²SCAN", "program": "dft", "known_error": "On compounds other than oxides and halides in our tests, it missed measured formation enthalpies by 0.06 eV per atom and volumes by 1.6% on average. Its competing phases and elements may have used any of our builds. Put on one zero, their energies agreed within 0.13 meV per atom in nine of ten, but about one magnetic run in fifty ended in another state."}, "notes": ["A learned potential took the relaxation's first steps, and DFT finished it. No distortion of lower symmetry was looked for, except any that an order of spins or orbitals brings, so the crystal may be unstable against one.", "The hull is built from a list of measured and predicted phases of these elements, in the same method. Most of those were relaxed by a learned potential and then loosely by DFT, which in a few left the potential's cell as it was.", "In our tests the cohesive energies of 22 transition metals missed by 0.4 eV per atom on average, and a compound carries its elements' errors in proportion.", "The states at the Fermi level are averaged over about 0.1 eV.", "r²SCAN puts the magnetic metals Cr, Fe and Co too low in energy beside many of their compounds, so one that has been made can seem unstable, most of all where that element is among its competing phases. In our tests, the formation energies of CoSb, Co₂P, Zr₂Co, HfCo₂, FeGe, FeSi and Cr₃Si lay about 0.1 to 0.2 eV per atom above measured ones, but those of Pt's alloys with Cr or Fe (CrPt₃, FePt, FePt₃ and Fe₃Pt) lay about as far below."], "values": {"formation_energy_eV_per_atom": -0.439, "energy_above_hull_meV_per_atom": 70, "cohesive_energy_eV_per_atom": 4.69, "band_gap_eV": 0.0, "states_at_fermi_level_per_eV_per_atom": 0.31, "unenhanced_sommerfeld_coefficient_mJ_per_K2_per_mol_of_atoms": 0.73, "density_g_per_cm3": 7.79, "volume_Å3_per_atom": 10.56, "magnetic_order": "none", "dimensions_of_bonding": 3, "is_polar": false, "nearest_neighbours_Å": {"Ni–P": 2.13, "Co–P": 2.23}, "neighbours": {"Co": "5 P (1 at 2.23, 2 at 2.30 and 2 at 2.57 Å), 6 Ni at 2.61 to 2.78 Å and 2 Co at 2.72 Å", "Ni": "4 P (1 at 2.13, 2 at 2.22 and 1 at 2.24 Å), 2 Ni at 2.45 Å and 6 Co at 2.61 to 2.78 Å [NiP₄ tetrahedron, angles 97 to 117°]", "P": "4 Ni (1 at 2.13, 2 at 2.22 and 1 at 2.24 Å) and 5 Co (1 at 2.23, 2 at 2.30 and 2 at 2.57 Å)"}, "lowest_mixture_of_other_formulas": [{"formula": "Co2P", "space_group": "Fm-3m", "share_of_atoms": 0.5, "formation_energy_eV_per_atom": -0.455, "structure_is_by_analogy": true}, {"formula": "Ni2P", "space_group": "Fm-3m", "share_of_atoms": 0.5, "formation_energy_eV_per_atom": -0.524, "structure_is_from": "Alexandria"}], "energy_above_that_mixture_meV_per_atom": 50}, "structure": {"cell": {"a": 5.632, "b": 3.394, "c": 6.626}, "sites": [["Co", "4c", 0.0292, 0.25, 0.1582], ["Ni", "4c", 0.1356, 0.25, 0.5671], ["P", "4c", 0.2435, 0.25, 0.876]], "relaxed_in": "r²SCAN", "before_relaxation": {"source": "a calculated one from the Alexandria database", "space_group": "Pnma", "cell": {"a": 5.645, "b": 3.445, "c": 6.695}, "sites": [["Co", "4c", 0.0289, 0.25, 0.1595], ["Ni", "4c", 0.1372, 0.25, 0.5661], ["P", "4c", 0.2433, 0.25, 0.876]]}}, "notes_on_the_results": {"notes": ["Through its 5 P, Co shares edges with 6 Co and 6 Ni, and corners with 8 Co (Co–P–Co 138 to 140°) and 8 Ni. Through its 4 P, Ni shares edges with 6 Co and 2 Ni, and corners with 8 Co and 8 Ni (Ni–P–Ni 99 to 129°).", "The formation energy is relative to ferromagnetic fcc Co (lower in r²SCAN than its usual form), ferromagnetic fcc Ni and black P (measured enthalpies usually start from red P or else from white P, which lies higher).", "The crystal lies 70 meV per atom above another structure of this formula, one built by analogy with a form of FeCoP, in space group Pnma too but with its atoms arranged differently. That structure has a formation energy of −0.510 eV per atom and 10.6 Å³ per atom, and is listed with 12 atoms in its primitive cell. On its own mesh of k-points, that structure's gap is zero in r²SCAN.", "The Co₂P in the mixture lies 50 meV per atom below a measured form, which is in space group Pnma (COD 9009202).", "The Ni₂P in the mixture lies 33 meV per atom below a measured form, which is in space group P-62m (COD 1537576).", "No lower state came from starting with parallel or opposed spins."]}, "run_times": {"relaxation_and_ground_state": ["The learned potential PET-OMat, first guess at the structure, which DFT may not use (12 atoms): 6 s on 4 vCPUs (AMD EPYC).", "r²SCAN single point, 9 runs (12 atoms): from 25 s (270 k-points, light settings) to 81 s (270 k-points, spin-polarised, light settings) on 4 vCPUs (Intel Xeon), summing to 6.5 min.", "r²SCAN single point, 3 runs (spin-polarised, light settings): from 21 s (12 atoms, 270 k-points) to 44 s (24 atoms, 128 k-points) on 16 vCPUs, summing to 1.7 min.", "r²SCAN relaxation, 2 runs (12 atoms): 7 s (320 k-points, 6 steps) and 19 s (720 k-points, 4 steps) on 16 vCPUs.", "r²SCAN single point with band energies (12 atoms, 360 k-points, bands at 292 k-points): 23 s on 16 vCPUs (Intel Xeon).", "Together these used 67 vCPU-minutes."]}}